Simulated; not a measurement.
{"formula": "Ca3Hf2ZrAs6", "space_group": "C2/m", "property": "band gap", "method": {"name": "HSE06, without phonons or spin–orbit coupling", "program": "dft", "known_error": "In our tests HSE06 closed several narrow gaps, of up to 0.3 eV, and an optical one of 0.75 eV. A zero can also be false where the real crystal has a lower symmetry."}, "structure": {"cell": {"a": 6.836, "b": 11.848, "c": 7.149, "beta": 108.61}, "sites": [["Ca", "2a", 0, 0, 0], ["Ca", "4g", 0, 0.3342, 0], ["Hf", "4h", 0, 0.1668, 0.5], ["Zr", "2d", 0, 0.5, 0.5], ["As", "4i", 0.2392, 0, 0.7245], ["As", "8j", 0.2428, 0.3322, 0.7248]], "relaxed_in": "r²SCAN", "starting_structure": "a calculated one from the Alexandria database"}, "values": {"band_gap_eV": 0.0}, "ground_state": {"method": "r²SCAN", "program": "dft", "energy_above_hull_meV_per_atom": 0, "band_gap_eV": 0.0, "band_gap_with_spin_orbit_eV": 0.0, "magnetic_order": "none"}, "run_times": {"this_property": ["HSE06 single point with band energies (12 atoms, 4×4×4 k-mesh, bands at 2 k-points): 36 s on 16 vCPUs (AMD EPYC)."]}}